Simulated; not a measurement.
{"formula": "BaPt2Sn2", "space_group": "P2_1/m", "property": "surface energy and work function", "of": {"face": "(1 0 0)", "termination": "Pt, with BaSn at 0.28 Å beneath it as cut"}, "method": {"name": "r²SCAN on a slab", "program": "dft"}, "notes": ["The cut breaks 12.0 Ba–Pt (3.20 to 3.69 Å), 12.0 Ba–Sn (3.62 to 3.76 Å), 8.0 Pt–Sn (2.71 to 2.76 Å), 4.0 Pt–Pt (2.97 Å) and 4.0 Sn–Sn (3.36 Å) bonds per nm², for the two new faces together.", "The slab is bare and stoichiometric. A learned potential (PET-OMat) chose its cut and starting positions, from which r²SCAN relaxed it.", "The values leave out spin–orbit coupling."], "caution": "Some of these results are doubtful; see the notes after them.", "values": {"surface_energy_J_per_m2": null, "work_function_eV": null}, "structure": {"cell": {"a": 4.856, "b": 4.75, "c": 10.528, "beta": 92.37}, "sites": [["Ba", "2e", 0.2362, 0.25, 0.2469], ["Pt", "2e", 0.266, 0.25, 0.6259], ["Pt", "2e", 0.8168, 0.25, 0.0048], ["Sn", "2e", 0.3024, 0.25, 0.8866], ["Sn", "2e", 0.7549, 0.25, 0.5009]], "relaxed_in": "r²SCAN", "starting_structure": "a calculated one from the Open Quantum Materials Database", "slab": {"atoms": 30, "thickness_A": 14.6, "surface_cell": {"a": 4.75, "b": 10.53, "gamma": 90.0}}}, "ground_state": {"method": "r²SCAN", "program": "dft", "energy_above_hull_meV_per_atom": 0, "magnetic_order": "none"}, "notes_on_the_results": {"notes": ["More than 3.5 Å below the face, neighbouring atoms move 1.2 Å against each other as the slab relaxes, so it may no longer be a piece of this crystal. So its figures are unreliable, and none is given as a value."], "on_the_method": {"known_error": "None applies, since it gives no value."}}, "run_times": {"this_property": ["The learned potential PET-OMat, first guess at the structure, which DFT may not use (10 atoms): 12 s on 4 vCPUs (AMD EPYC).", "The learned potential PET-OMat, screening and relaxations of candidate slabs, 3 runs (at most 112 atoms): from 28 s (1 face) to 6.5 min (15 faces) on 16 vCPUs (AMD EPYC), summing to 7.9 min.", "r²SCAN relaxation in a fixed cell, 5 runs (cell with vacuum): from 37 s (30 atoms, 32 k-points, 5 steps) to 74 s (30 atoms, 32 k-points, 9 steps) on 16 vCPUs (AMD EPYC), summing to 4.3 min.", "r²SCAN single point, 9 runs: from 17 s (10 atoms, 1,008 k-points) to 92 s (40 atoms, 64 k-points, cell with vacuum) on 16 vCPUs, summing to 6.7 min.", "Together these used 5.0 vCPU-hours.", "These runs were for 5 cuts of its faces together."]}}